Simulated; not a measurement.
{"formula": "ZrI2", "space_group": "P2_1/m", "property": "orbital make-up of the electronic states", "method": {"name": "r²SCAN+rVV10, with Löwdin's projections of the states", "program": "our DFT code", "known_error": "In our tests on 61 crystals, our DFT code and VASP agreed within 0.05 eV on a centre and 1 point on a share nine times in ten, but another choice of orbitals often changes a share by 10 to 60% of itself, and typically moves a centre by 0.1 eV, or by 0.3 for an early metal's d and 0.7 for a metal's p."}, "notes": ["Our DFT code projects the states on free atoms' orbitals, made orthogonal by Löwdin's method, and our own script averages over energy, so counts and shares are approximate.", "A shell's centre is the mean energy of the middle 80% of its filled states, over all its element's atoms, and its marks are the means around their 10% and 90% points. Its count includes its share of the bonds, so a formally empty shell has one too.", "Energies are from the valence-band top, and states are counted down to −17 eV. A shell may have gaps between its marks, so its centre is a mean and needn't be a level. Weight in a distant band can pull a mark far out, and the centre too.", "The shares of the highest filled and the lowest empty state are means over any states that are degenerate with them. Those within 0.3 eV can differ, since a flatter band nearby can outweigh that state.", "The rest of the states lies in shells that aren't named, such as most elements' outer s, or in no orbital, as between the atoms. Most metals' empty p shells aren't projected on, so their neighbours' counts and shares take in part of that weight.", "These states are calculated without spin–orbit coupling, which would split I 5p."], "caution": "The crystal's structure or ground state is in some doubt; see the notes after the results.", "values": {"filled_shells": {"Zr 4d": {"electrons_per_atom": 3.2, "centre_eV": -2.24, "lower_mark_eV": -7.1, "upper_mark_eV": -0.4}, "I 5p": {"electrons_per_atom": 5.2, "centre_eV": -4.18, "lower_mark_eV": -5.7, "upper_mark_eV": -2.8}}, "shares_within_0.3_eV_of_the_valence_band_top_percent": {"Zr 4d": 78, "I 5p": 16, "the rest": 7}, "shares_within_0.3_eV_of_the_conduction_band_bottom_percent": {"Zr 4d": 88, "I 5p": 9, "the rest": 3}, "shares_of_the_highest_filled_state_percent": {"Zr 4d": 75, "I 5p": 19, "the rest": 6}, "shares_of_the_lowest_empty_state_percent": {"Zr 4d": 91, "I 5p": 6, "the rest": 3}}, "structure": {"cell": {"a": 6.863, "b": 3.75, "c": 15.07, "beta": 95.69}, "sites": [["Zr", "2e", 0.1866, 0.25, 0.497], ["Zr", "2e", 0.6877, 0.25, 0.0034], ["I", "2e", 0.1032, 0.25, 0.1092], ["I", "2e", 0.3877, 0.25, 0.8533], ["I", "2e", 0.5547, 0.25, 0.3908], ["I", "2e", 0.9494, 0.25, 0.6466]], "relaxed_in": "r²SCAN+rVV10", "starting_structure": "a measured one from the Crystallography Open Database"}, "ground_state": {"method": "r²SCAN+rVV10", "program": "our DFT code", "energy_above_hull_meV_per_atom": 0, "magnetic_order": "none"}, "notes_on_the_results": {"notes": ["The remaining notes are on the crystal's structure and ground state.", "In r²SCAN+rVV10, a gap as narrow as this crystal's is often half the real one, or less."]}, "run_times": {"this_property": ["Our DFT code, r²SCAN+rVV10 single point with density of states (12 atoms, 120 k-points, 480-point k-mesh for the density of states): 51 s on 16 vCPUs (AMD EPYC)."]}}